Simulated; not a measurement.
{"formula": "CsLiZnPo2", "space_group": "I-4m2", "property": "refractive index and optical absorption", "method": {"name": "r²SCAN+rVV10 by independent particles, moved to HSE06's gap, without excitons, local fields, phonons or spin–orbit coupling", "program": "dft", "known_error": "In our test on PbTe, whose gap spin–orbit coupling nearly closes, this method falsely made it a solar cell of 28% efficiency."}, "notes": ["The onsets share the error of HSE06's gap. We have no test against measurement on compounds of Po or At, and in our tests on 56 of Tl, Pb or Bi, HSE06 without spin–orbit coupling missed the measured gap by 0.5 eV on average, and was usually too wide.", "The remaining notes are on the crystal's structure and ground state.", "Nearly all the compounds of Po from which the hull is built are copies of like elements' compounds, so a missing competing phase is likelier than usual.", "The ground state's two gaps alone don't show whether spin–orbit coupling has inverted the bands.", "Without spin–orbit coupling, the gap in r²SCAN+rVV10 of a compound of Pb, Bi or Po can be far wider than the real one, as it is in PbTe and Bi₂Te₃.", "With spin–orbit coupling a gap in r²SCAN+rVV10 is usually too narrow, unless the bands are inverted, so it needn't be nearer the real one than the gap without."], "caution": "Some of these results are doubtful; see the notes after them.", "values": {"refractive_index_at_long_wavelengths": 2.62, "electronic_permittivity": 6.88, "refractive_index_at_589_nm": 2.98, "refractive_index_at_589_nm_by_polarisation": {"across c": 3.01, "along c": 2.91}, "birefringence_at_long_wavelengths": 0.043, "birefringence_at_589_nm": 0.1, "abbe_number": null, "onset_of_direct_absorption_at_1_per_μm_eV": 1.61, "onset_above_band_gap_eV": 0.07, "onset_of_direct_absorption_at_10_per_μm_eV": 2.52, "direct_absorption_at_589_nm_per_μm": 4.6, "efficiency_of_an_ideal_solar_cell_0.5_μm_thick_by_direct_absorption_percent": 28.6}, "structure": {"cell": {"a": 4.572, "c": 15.733}, "sites": [["Cs", "2a", 0, 0, 0], ["Li", "2c", 0, 0.5, 0.25], ["Zn", "2d", 0, 0.5, 0.75], ["Po", "4e", 0, 0, 0.3544]], "relaxed_in": "r²SCAN+rVV10", "starting_structure": "a guess, made by putting other elements into another crystal's structure, with its cell estimated from like compounds, by learned potentials and a fit to DFT's volumes"}, "ground_state": {"method": "r²SCAN+rVV10", "program": "dft", "energy_above_hull_meV_per_atom": 0, "magnetic_order": "none"}, "notes_on_the_results": {"notes": ["Spin–orbit coupling takes much of HSE06's gap, so this spectrum, which lacks it, may be far from the real one.", "Every transition is moved up by 0.31 eV, which makes the least direct gap 1.54 eV, as in HSE06. That is also its band gap.", "The transition across r²SCAN+rVV10's least direct gap, at Γ, is allowed: its Kane energy 2|p|²/m is 4.38 eV, as a mean over polarisations (6.6 across c and 0.00 along c). That is summed over the 2 transitions within about 0.03 eV of the lowest. Another strong transition lies only 0.08 eV higher, and isn't counted.", "The polarisations' onsets lie close together: their spread, from where one reaches 1 per μm to where all do, is 0.05 eV.", "Up to 9 eV, the mean ε₂, smoothed by 0.1 eV, has peaks of 3.9 at 2.7 eV, 11 at 5.2 eV and 9.5 at 5.9 eV.", "Light of 589 nm lies above the direct gap, so the index there is the real part of a complex one, which we haven't tested and which can change fast with the wavelength. The mean index rises by 0.3510 from 656 to 486 nm, for an Abbe number of 5.6, which doesn't count, since the crystal absorbs at or near those wavelengths.", "Sunlight (AM1.5G) offers 27.5 mA/cm² above the band gap of 1.54 eV, of which a film 500 nm thick on a mirror, with no reflection at its front, absorbs 25.0. With only the radiative loss of a perfect absorber with that gap, a film's efficiency would be 28.6%.", "Spin–orbit coupling, which is left out, narrows the least direct gap by 0.80 eV, and may move the onsets by as much. The absorption at 589 nm could then be much stronger. A solar cell's efficiency could be far from this one."]}, "run_times": {"this_property": ["HSE06 single point with band energies (5 atoms, 147 k-points, bands at 2 k-points): 58 s on 16 vCPUs (Intel Xeon).", "r²SCAN+rVV10 single point with independent-particle optics, 2 runs (5 atoms, 100 k-points): 26 s (1 k-point for the optics, 9 empty bands) and 2.6 min (29 empty bands, k·p interpolation between the k-points) on 4 vCPUs (Intel Xeon).", "Together these used 28 vCPU-minutes."]}}